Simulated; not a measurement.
{"formula": "SrZnAsCl", "space_group": "R-3m", "property": "relaxed structure and formation energy", "method": {"name": "r²SCAN+rVV10", "program": "dft", "known_error": "On layered crystals in our tests, it missed measured formation enthalpies by 0.08 eV per atom and volumes by 1.9% on average. Its competing phases and elements may have used any of our builds. Put on one zero, their energies agreed within 0.13 meV per atom in nine of ten, but about one magnetic run in fifty ended in another state."}, "notes": ["A learned potential took the relaxation's first steps, and DFT finished it. No distortion of lower symmetry was looked for, except any that an order of spins or orbitals brings, so the crystal may be unstable against one.", "The hull is built from a list of measured and predicted phases of these elements, in the same method. Most of those were relaxed by a learned potential and then loosely by DFT, which in a few left the potential's cell as it was.", "Our list of phases has no other structure of this formula, so none was compared."], "caution": "Some of these results are doubtful; see the notes after them.", "structure": {"cell": {"a": 4.254, "c": 38.349}, "sites": [["Sr", "6c", 0, 0, 0.094], ["Zn", "6c", 0, 0, 0.3092], ["As", "6c", 0, 0, 0.3762], ["Cl", "6c", 0, 0, 0.2013]], "relaxed_in": "r²SCAN+rVV10", "before_relaxation": {"source": "a calculated one from the Alexandria database", "space_group": "R-3m", "cell": {"a": 4.311, "c": 40.55}, "sites": [["Sr", "6c", 0, 0, 0.09], ["Zn", "6c", 0, 0, 0.3102], ["As", "6c", 0, 0, 0.3745], ["Cl", "6c", 0, 0, 0.2071]]}}, "values": {"formation_energy_eV_per_atom": -1.558, "energy_above_hull_meV_per_atom": 50, "cohesive_energy_eV_per_atom": 3.56, "band_gap_eV": 0.91, "gap_is_direct": true, "least_direct_gap_eV": 0.91, "density_g_per_cm3": 4.37, "volume_Å3_per_atom": 25.05, "magnetic_order": "none", "dimensions_of_bonding": 2, "is_polar": false, "nearest_neighbours_Å": {"Zn–As": 2.56, "Sr–Cl": 2.86}, "neighbours": {"Sr": "3 Cl at 2.86 Å and 3 As at 3.14 Å [SrCl₃As₃ octahedron, angles 85 to 96°]", "Zn": "4 As (3 at 2.56 and 1 at 2.57 Å) and 3 Zn at 3.08 Å [ZnAs₄ tetrahedron, angles 106 to 112°]", "As": "4 Zn (3 at 2.56 and 1 at 2.57 Å) and 3 Sr at 3.14 Å", "Cl": "3 Sr at 2.86 Å"}, "shortest_distances_of_other_pairs_Å": {"Sr–Zn": 3.63}, "lowest_mixture_of_other_formulas": [{"formula": "SrZn2As2", "space_group": "P-3m1", "share_of_atoms": 0.625, "formation_energy_eV_per_atom": -0.813, "structure_is_from": "the Materials Project"}, {"formula": "SrCl2", "space_group": "Pnma", "share_of_atoms": 0.375, "formation_energy_eV_per_atom": -2.932, "structure_is_by_analogy": true}], "energy_above_that_mixture_meV_per_atom": 50}, "notes_on_the_results": {"notes": ["Through its 3 As and 3 Cl, Sr shares edges with 6 Sr and 3 Zn, and corners with 6 Zn. Through its 4 As, Zn shares edges with 3 Sr and 3 Zn, and corners with 6 Sr and 6 Zn (Zn–As–Zn 112°).", "The strongest bonds, judged by their lengths, form layers, and the shortest contact between those is Cl–Cl at 3.62 Å.", "The formation energy is relative to fcc Sr (ferromagnetic in r²SCAN+rVV10, unlike the real metal; the moments lower that metal by about 8 meV per Sr atom), hcp Zn, grey As and Cl₂ molecules.", "The SrCl₂ in the mixture lies 9 meV per atom below a measured form, which is in space group Fm-3m (COD 1541509).", "No moments survive from a start with parallel spins.", "The band gap is direct, at Γ.", "At its size, the gap in r²SCAN+rVV10 is typically 20 to 40% too narrow, by our tests, and can be under half the real one."]}, "run_times": {"relaxation_and_ground_state": ["The learned potential PET-MAD, first guess at the structure, which DFT may not use (8 atoms): 8 s on 4 vCPUs (AMD EPYC).", "r²SCAN+rVV10 single point, 2 runs (8 atoms): 14 s (64 k-points, spin-polarised) and 16 s (392 k-points) on 4 vCPUs (Intel Xeon).", "r²SCAN+rVV10 relaxation (8 atoms, 98 k-points, 7 steps): 27 s on 4 vCPUs (Intel Xeon).", "r²SCAN+rVV10 relaxation (8 atoms, 196 k-points, 4 steps): 20 s on 16 vCPUs (Intel Xeon).", "r²SCAN+rVV10 single point with band energies (8 atoms, 128 k-points, bands at 88 k-points): 4 s on 16 vCPUs (AMD EPYC).", "r²SCAN+rVV10 single point with band energies (8 atoms, 128 k-points, bands at 3 k-points): 9 s on 4 vCPUs (Intel Xeon).", "Together these used 11 vCPU-minutes."]}}